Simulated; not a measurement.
{"material": "Pnnm CuSe₂(101) on Pnma GeSe(100)", "family": "metals on semiconductors and insulators", "design": {"substrate": "GeSe", "film": "CuSe2", "fit": 1}, "method": "One abrupt interface between two stoichiometric slabs in vacuum, at 0 K, with the film strained to the substrate. Indices are on the axes of each space group's standard setting. Each crystal was relaxed beforehand in r²SCAN+rVV10 in VASP. The learned potential PET-MAD ranked its faces and endings, and with D3 chose the arrangement, and but for magnetic metals and some other magnets set the film's thinning and inner displacements and each slab's far face, which DFT holds as they are. r²SCAN+rVV10 in our DFT code (PAW, 480 eV, dipole correction) relaxed up to 6 Å on each side of the interface, and the same atoms of each slab alone, for up to three pairs of endings. The values are those of the pair with the highest work of separation less the cost of its two cuts, which is the potential's less what the bare slabs gain in DFT. Band edges are those of the unstrained bulk crystals in HSE06, plus any spin–orbit shift from r²SCAN in VASP, lined up by the atoms' potentials in each slab's middle, and followed to the interface along any field there.", "check_against_measurements": {"summary": "The barriers were compared with published measurements on 249 pairs, whatever face was measured and with a pair's two barriers related by its measured gap, and were 0.45 eV off for electrons and 0.53 for holes (root mean square), with the largest misses on wide gaps. Their differences between two substrates under one metal beat predicting none, though for electrons only narrowly without the gaps of over 5 eV, but those between two metals on one substrate didn't: they were 0.44 eV off against 0.38, though 70% of those measured at 0.2 eV or more had the right sign. The works were compared with those of 62 pairs, mostly from liquid drops on ceramics or glass and then raised by 28% (the median by which the solid metals' calculated surface energies exceed their liquids' measured surface tensions), and were 0.76 J/m² too high on average, most of all on nitrides, SiC and diamond, and their differences were worse than predicting none (1.04 against 0.54 J/m²). The dipole is unchecked. Where two metals' barriers were calculated to differ by 0.65 eV or more, the measured difference was typically a third of that, so a ranking of metals is the calculation's, and may not hold in real contacts. The 25 electron barriers that were calculated at 0.6 eV or less, with 1.5 eV or more for holes, were 0.5 eV too low on average. About a fifth of the library was added after this comparison: most of its magnets, ordered alloys and semimetals, every crystal of over 24 atoms, and those with Pr, Nd or a noble gas. Eleven electron barriers with those metals, seven of them Cr's, were then 0.77 eV off, or 0.43 without Cr on BN, which was 2.2 eV too low. Three more were stopped unfinished.", "properties": {"electron barrier": {"bar": "missed, with an error in a change of substrate of 0.63 eV, against a bar of 0.40 and 1.31 for predicting no change", "least_change_taken_as_resolved": "0.65 eV"}, "hole barrier": {"bar": "missed, with an error in a change of substrate of 0.80 eV, against a bar of 0.40 and 1.71 for predicting no change", "least_change_taken_as_resolved": "0.8 eV"}}, "failed": {"a barrier's change between two metals on one substrate": "an error of 0.44 eV, against a bar of 0.40 and 0.38 for predicting no change", "work of separation": "an error in a change of 1.04 J/m², against a bar of 0.45 and 0.54 for predicting no change"}}, "known_limit": "Against measurements of liquid metals on crystals with a gap, this method's works of separation did worse than predicting no change. They are those of ideal, clean faces, and can be many times the measured ones, above all on diamond, SiC and nitrides.", "warnings": ["Nothing tests how far the two crystals would react in time, or whether this interface could be grown. Other faces, endings or oxygen contents can give very different values."], "caution": "Some of these results are doubtful; see the notes after them.", "substrate": {"formula": "GeSe", "space_group": "Pnma", "lattice_lengths_A": [10.904, 3.785, 4.571], "face": "(100)", "cells_in_the_ending": 1, "outer_planes_before_relaxing": "GeSe, GeSe at 2.6 Å", "on_the_relaxed_bare_face": "each element's outermost atom lies at a depth of 0.0 Å for Ge and 0.2 Å for Se", "hse06_gap_eV": 1.33, "r2scan_rvv10_gap_without_spin_orbit_coupling_eV": 1.04, "spin_orbit_coupling_included": true, "bare_ionisation_energy_eV": 4.97, "bare_electron_affinity_eV": 3.63}, "film": {"formula": "CuSe2", "space_group": "Pnnm", "lattice_lengths_A": [5.006, 6.195, 3.737], "face": "(101)", "cells_in_the_ending": 1, "outer_planes_before_relaxing": "Se₂, Cu₂ at 0.6 Å, Se₂ at 1.1 Å, Se₂ at 3.0 Å", "on_the_relaxed_bare_face": "each element's outermost atom lies at a depth of 0.0 Å for Se and 0.7 Å for Cu", "note": "The lattice lengths are the unstrained crystal's, and the bare levels the strained film's.", "bare_work_function_eV": 5.32}, "fit": "3 cells of CuSe₂(101) on 7 of GeSe(100), with [11-1] along [02-1], in 121.1 Å² and 212 atoms; the film is strained by +4.6% and −0.2% in the plane and −2.6% along its normal", "values": {"electron_barrier_eV": 1.26, "hole_barrier_eV": 0.07, "work_of_separation_J_per_m2": 0.39, "shortest_distance_across_A": 3.1, "interface_dipole_eV": 0.42}, "standard_errors": {"electron_barrier_eV": 0.2, "hole_barrier_eV": 0.2, "interface_dipole_eV": 0.2}, "definitions": {"electron_barrier_eV": "The substrate's conduction edge less the Fermi level.", "hole_barrier_eV": "The Fermi level less the substrate's valence edge.", "work_of_separation_J_per_m2": "The energy to part the interface into two relaxed slabs, with the film still strained.", "shortest_distance_across_A": "The shortest distance between an atom of the substrate and one of the film.", "interface_dipole_eV": "How far joining raises the film's levels against the substrate's, from where a common vacuum level puts them.", "standard_errors": "Rough allowances for tied endings, a field in a slab, charge in r²SCAN's bands or a semimetal's gap on the k-mesh. They aren't statistical, and leave out the method's own error."}, "search": ["the learned potential PET-MAD, with D3's dispersion, relaxed 32 placings, and has a work of separation of 0.39 J/m² for this one", "GeSe ends, before relaxing and in one cell of its face, in GeSe, GeSe at 2.6 Å", "CuSe₂ ends, before relaxing and in one cell of its face, in Se₂, Cu₂ at 0.6 Å, Se₂ at 1.1 Å, Se₂ at 3.0 Å"], "other_endings": [], "bonding": "shortest distance across 3.10 Å (Se–Ge, the film's atom first); contacts within 1.17 times their covalent radii and 0.7 Å of both atoms' shortest: none", "structure": {"cell_A": [[-7.571, 4.571, 0.0], [-3.785, -13.713, 0.0], [0.0, 0.0, 51.2]], "symbols": "Ge Se Se Ge Ge Se Se Ge Ge Se Se Ge Ge Se Se Ge Ge Se Se Ge Ge Se Se Ge Ge Se Se Ge Ge Se Se Ge Ge Se Se Ge Ge Se Se Ge Ge Se Se Ge Ge Se Se Ge Ge Se Se Ge Ge Se Se Ge Ge Se Se Ge Ge Se Se Ge Ge Se Se Ge Ge Se Se Ge Ge Se Se Ge Ge Se Se Ge Ge Se Se Ge Ge Se Se Ge Ge Se Se Ge Ge Se Se Ge Ge Se Se Ge Ge Se Se Ge Ge Se Se Ge Ge Se Se Ge Ge Se Se Ge Ge Se Se Ge Ge Se Se Ge Ge Se Se Ge Ge Se Se Ge Ge Se Se Ge Ge Se Se Ge Se Se Cu Cu Se Se Se Se Cu Cu Se Se Se Se Cu Cu Se Se Se Se Cu Cu Se Se Se Se Cu Cu Se Se Se Se Cu Cu Se Se Se Se Cu Cu Se Se Se Se Cu Cu Se Se Se Se Cu Cu Se Se Se Se Cu Cu Se Se Se Se Cu Cu Se Se Se Se Cu Cu Se Se", "substrate_atoms": 140, "positions_from_the_learned_potential_A": [[-4.74, -6.32, 6.88], [-6.63, -4.61, 7.09], [-4.73, -6.88, 9.35], [-6.63, -8.59, 9.56], [-4.73, -5.1, 12.39], [-6.62, -6.81, 12.66], [-4.73, -9.09, 14.89], [-6.62, -7.39, 15.16], [-4.73, -6.33, 17.84], [-6.62, -4.62, 18.11], [-4.73, -6.91, 20.34], [-6.62, -8.61, 20.61], [-4.73, -5.1, 23.3], [-6.62, -6.81, 23.56], [-4.73, -9.09, 25.79], [-6.62, -7.39, 26.06], [-4.67, -6.28, 28.89], [-6.53, -4.54, 29.06], [-4.67, -6.84, 31.39], [-6.57, -8.54, 31.6], [-4.74, -1.75, 6.88], [-6.63, -0.03, 7.09], [-4.73, -2.31, 9.35], [-6.63, -4.02, 9.56], [-4.73, -0.53, 12.39], [-6.62, -2.23, 12.66], [-4.73, -4.52, 14.89], [-6.62, -2.82, 15.16], [-4.73, -1.75, 17.84], [-6.62, -0.05, 18.11], [-4.73, -2.34, 20.34], [-6.62, -4.04, 20.61], [-4.73, -0.53, 23.3], [-6.62, -2.23, 23.56], [-4.73, -4.52, 25.79], [-6.62, -2.82, 26.06], [-4.64, -1.68, 28.84], [-6.55, 0.01, 29.13], [-4.62, -2.23, 31.32], [-6.51, -3.95, 31.63], [-4.74, 2.82, 6.88], [-10.41, -9.18, 7.09], [-4.73, 2.26, 9.35], [-6.63, 0.55, 9.56], [-8.52, -9.67, 12.39], [-6.62, 2.34, 12.66], [-4.73, 0.05, 14.89], [-6.62, 1.75, 15.16], [-4.73, 2.82, 17.84], [-10.41, -9.19, 18.11], [-4.73, 2.23, 20.34], [-6.62, 0.53, 20.61], [-8.52, -9.67, 23.3], [-6.62, 2.34, 23.56], [-4.73, 0.05, 25.79], [-6.62, 1.75, 26.06], [-8.44, -10.88, 28.99], [-10.32, -9.14, 29.13], [-4.65, 2.25, 31.49], [-6.58, 0.56, 31.64], [-8.52, -1.75, 6.88], [-2.84, -4.61, 7.09], [-8.52, -2.31, 9.35], [-2.84, -8.59, 9.56], [-8.52, -0.53, 12.39], [-2.84, -6.81, 12.66], [-8.52, -4.52, 14.89], [-2.84, -7.39, 15.16], [-8.52, -1.75, 17.84], [-2.84, -4.62, 18.11], [-8.52, -2.34, 20.34], [-2.84, -8.61, 20.61], [-8.52, -0.53, 23.3], [-2.84, -6.81, 23.56], [-8.52, -4.52, 25.79], [-2.84, -7.39, 26.06], [-8.43, -1.71, 28.86], [-2.77, -4.59, 29.09], [-8.43, -2.27, 31.34], [-2.76, -8.54, 31.62], [-0.95, -1.75, 6.88], [-2.84, -0.03, 7.09], [-0.95, -2.31, 9.35], [-2.84, -4.02, 9.56], [-0.95, -0.53, 12.39], [-2.84, -2.23, 12.66], [-8.52, 0.05, 14.89], [-2.84, -2.82, 15.16], [-0.95, -1.75, 17.84], [-2.84, -0.05, 18.11], [-0.95, -2.34, 20.34], [-2.84, -4.04, 20.61], [-0.95, -0.53, 23.3], [-2.84, -2.23, 23.56], [-8.52, 0.05, 25.79], [-2.84, -2.82, 26.06], [-0.85, -1.69, 28.83], [-2.74, 0.03, 29.0], [-0.88, -2.28, 31.31], [-2.77, -3.98, 31.57], [-4.74, -10.89, 6.88], [-6.63, -9.18, 7.09], [-4.73, -11.45, 9.35], [-2.84, 0.55, 9.56], [-4.73, -9.67, 12.39], [-6.62, -11.38, 12.66], [-0.95, 0.05, 14.89], [-6.62, -11.96, 15.16], [-4.73, -10.9, 17.84], [-6.62, -9.19, 18.11], [-4.73, -11.48, 20.34], [-2.84, 0.53, 20.61], [-4.73, -9.67, 23.3], [-6.62, -11.38, 23.56], [-0.95, 0.05, 25.79], [-6.62, -11.96, 26.06], [-4.64, -10.87, 28.98], [-6.55, -9.17, 29.1], [-4.64, -11.39, 31.49], [-2.74, 0.52, 31.56], [-8.52, -6.32, 6.88], [-2.84, -9.18, 7.09], [-8.52, -6.88, 9.35], [-10.41, -8.59, 9.56], [-8.52, -5.1, 12.39], [-10.41, -6.81, 12.66], [-8.52, -9.09, 14.89], [-10.41, -7.39, 15.16], [-8.52, -6.33, 17.84], [-2.84, -9.19, 18.11], [-8.52, -6.91, 20.34], [-10.41, -8.61, 20.61], [-8.52, -5.1, 23.3], [-10.41, -6.81, 23.56], [-8.52, -9.09, 25.79], [-10.41, -7.39, 26.06], [-8.43, -6.23, 28.83], [-2.78, -9.12, 29.12], [-8.43, -6.76, 31.3], [-10.28, -8.49, 31.62], [-7.17, -4.18, 44.32], [-10.01, -6.5, 44.29], [-4.61, -12.26, 43.56], [-9.61, -4.12, 43.56], [-4.71, -8.45, 43.37], [-1.87, -6.1, 43.34], [-9.38, -4.73, 41.24], [-4.65, -11.63, 41.24], [-8.13, -6.92, 40.87], [-4.37, -9.1, 40.87], [-8.18, -2.94, 40.28], [-4.1, -6.64, 40.27], [-4.01, -9.81, 38.44], [-8.1, -6.14, 38.44], [-10.37, -7.37, 37.84], [-7.82, -3.66, 37.83], [-2.81, -8.04, 37.44], [-7.55, -1.13, 37.44], [-7.52, -4.35, 35.35], [-10.34, -6.68, 35.38], [-5.03, -12.66, 35.14], [-2.56, -8.67, 35.09], [-5.02, -8.59, 34.44], [-2.23, -6.26, 34.41], [-0.87, -2.66, 44.32], [-3.7, -4.97, 44.29], [-5.87, -6.17, 43.56], [-3.3, -2.59, 43.56], [-5.97, -2.36, 43.37], [-3.13, -0.01, 43.34], [-3.07, -3.2, 41.24], [-5.91, -5.53, 41.24], [-1.82, -5.4, 40.87], [-5.64, -3.0, 40.87], [-1.87, -1.42, 40.28], [-5.36, -0.55, 40.27], [-5.29, -3.71, 38.43], [-1.79, -4.61, 38.44], [-4.06, -5.85, 37.84], [-1.52, -2.15, 37.83], [-4.08, -1.94, 37.45], [-1.23, 0.38, 37.47], [-1.22, -2.8, 35.34], [-4.06, -5.15, 35.39], [-6.32, -6.58, 35.16], [-3.85, -2.58, 35.12], [-6.31, -2.51, 34.41], [-3.45, -0.14, 34.47], [-5.91, -10.28, 44.32], [-4.96, 1.12, 44.29], [-7.13, -0.07, 43.56], [-8.35, -10.21, 43.56], [-7.23, 3.74, 43.37], [-8.18, -7.62, 43.34], [-8.12, -10.82, 41.24], [-7.18, 0.56, 41.24], [-3.09, 0.7, 40.87], [-6.9, 3.09, 40.87], [-6.92, -9.04, 40.28], [-10.41, -8.17, 40.27], [-6.54, 2.38, 38.45], [-3.05, 1.48, 38.44], [-5.33, 0.25, 37.84], [-6.55, -9.77, 37.83], [-9.12, -9.57, 37.47], [-6.28, -7.24, 37.48], [-6.22, -10.43, 35.37], [-5.31, 0.97, 35.4], [-7.67, -0.5, 35.09], [-8.93, -10.23, 35.15], [-7.55, 3.61, 34.41], [-8.48, -7.85, 34.51]], "relaxed_positions_A": [[-4.74, -6.32, 6.88], [-6.63, -4.61, 7.09], [-4.73, -6.88, 9.35], [-6.63, -8.59, 9.56], [-4.73, -5.1, 12.39], [-6.62, -6.81, 12.66], [-4.73, -9.09, 14.89], [-6.62, -7.39, 15.16], [-4.73, -6.33, 17.84], [-6.62, -4.62, 18.11], [-4.73, -6.91, 20.34], [-6.62, -8.61, 20.61], [-4.73, -5.1, 23.3], [-6.62, -6.81, 23.56], [-4.73, -9.09, 25.79], [-6.62, -7.39, 26.06], [-4.69, -6.3, 28.87], [-6.54, -4.55, 29.06], [-4.67, -6.86, 31.38], [-6.59, -8.55, 31.56], [-4.74, -1.75, 6.88], [-6.63, -0.03, 7.09], [-4.73, -2.31, 9.35], [-6.63, -4.02, 9.56], [-4.73, -0.53, 12.39], [-6.62, -2.23, 12.66], [-4.73, -4.52, 14.89], [-6.62, -2.82, 15.16], [-4.73, -1.75, 17.84], [-6.62, -0.05, 18.11], [-4.73, -2.34, 20.34], [-6.62, -4.04, 20.61], [-4.73, -0.53, 23.3], [-6.62, -2.23, 23.56], [-4.73, -4.52, 25.79], [-6.62, -2.82, 26.06], [-4.67, -1.69, 28.81], [-6.57, 0.0, 29.11], [-4.64, -2.24, 31.3], [-6.52, -3.95, 31.59], [-4.74, 2.82, 6.88], [-10.41, -9.18, 7.09], [-4.73, 2.26, 9.35], [-6.63, 0.55, 9.56], [-8.52, -9.67, 12.39], [-6.62, 2.34, 12.66], [-4.73, 0.05, 14.89], [-6.62, 1.75, 15.16], [-4.73, 2.82, 17.84], [-10.41, -9.19, 18.11], [-4.73, 2.23, 20.34], [-6.62, 0.53, 20.61], [-8.52, -9.67, 23.3], [-6.62, 2.34, 23.56], [-4.73, 0.05, 25.79], [-6.62, 1.75, 26.06], [-8.46, -10.9, 28.97], [-10.34, -9.15, 29.11], [-4.67, 2.24, 31.49], [-6.6, 0.55, 31.61], [-8.52, -1.75, 6.88], [-2.84, -4.61, 7.09], [-8.52, -2.31, 9.35], [-2.84, -8.59, 9.56], [-8.52, -0.53, 12.39], [-2.84, -6.81, 12.66], [-8.52, -4.52, 14.89], [-2.84, -7.39, 15.16], [-8.52, -1.75, 17.84], [-2.84, -4.62, 18.11], [-8.52, -2.34, 20.34], [-2.84, -8.61, 20.61], [-8.52, -0.53, 23.3], [-2.84, -6.81, 23.56], [-8.52, -4.52, 25.79], [-2.84, -7.39, 26.06], [-8.45, -1.72, 28.84], [-2.78, -4.6, 29.08], [-8.44, -2.29, 31.33], [-2.76, -8.56, 31.6], [-0.95, -1.75, 6.88], [-2.84, -0.03, 7.09], [-0.95, -2.31, 9.35], [-2.84, -4.02, 9.56], [-0.95, -0.53, 12.39], [-2.84, -2.23, 12.66], [-8.52, 0.05, 14.89], [-2.84, -2.82, 15.16], [-0.95, -1.75, 17.84], [-2.84, -0.05, 18.11], [-0.95, -2.34, 20.34], [-2.84, -4.04, 20.61], [-0.95, -0.53, 23.3], [-2.84, -2.23, 23.56], [-8.52, 0.05, 25.79], [-2.84, -2.82, 26.06], [-0.88, -1.7, 28.8], [-2.77, 0.03, 29.0], [-0.9, -2.28, 31.29], [-2.78, -3.99, 31.56], [-4.74, -10.89, 6.88], [-6.63, -9.18, 7.09], [-4.73, -11.45, 9.35], [-2.84, 0.55, 9.56], [-4.73, -9.67, 12.39], [-6.62, -11.38, 12.66], [-0.95, 0.05, 14.89], [-6.62, -11.96, 15.16], [-4.73, -10.9, 17.84], [-6.62, -9.19, 18.11], [-4.73, -11.48, 20.34], [-2.84, 0.53, 20.61], [-4.73, -9.67, 23.3], [-6.62, -11.38, 23.56], [-0.95, 0.05, 25.79], [-6.62, -11.96, 26.06], [-4.66, -10.88, 28.96], [-6.57, -9.19, 29.08], [-4.66, -11.41, 31.48], [-2.76, 0.52, 31.53], [-8.52, -6.32, 6.88], [-2.84, -9.18, 7.09], [-8.52, -6.88, 9.35], [-10.41, -8.59, 9.56], [-8.52, -5.1, 12.39], [-10.41, -6.81, 12.66], [-8.52, -9.09, 14.89], [-10.41, -7.39, 15.16], [-8.52, -6.33, 17.84], [-2.84, -9.19, 18.11], [-8.52, -6.91, 20.34], [-10.41, -8.61, 20.61], [-8.52, -5.1, 23.3], [-10.41, -6.81, 23.56], [-8.52, -9.09, 25.79], [-10.41, -7.39, 26.06], [-8.45, -6.24, 28.8], [-2.79, -9.13, 29.11], [-8.44, -6.79, 31.28], [-10.3, -8.52, 31.59], [-7.16, -4.18, 44.32], [-9.99, -6.49, 44.28], [-4.59, -12.25, 43.56], [-9.59, -4.11, 43.56], [-4.69, -8.45, 43.36], [-1.85, -6.09, 43.33], [-9.37, -4.72, 41.23], [-4.63, -11.62, 41.23], [-8.12, -6.91, 40.86], [-4.36, -9.09, 40.87], [-8.16, -2.94, 40.27], [-4.08, -6.64, 40.26], [-4.01, -9.8, 38.43], [-8.11, -6.15, 38.44], [-10.37, -7.38, 37.82], [-7.83, -3.66, 37.82], [-2.81, -8.06, 37.41], [-7.54, -1.11, 37.43], [-7.54, -4.33, 35.36], [-10.36, -6.68, 35.34], [-5.06, -12.68, 35.09], [-2.59, -8.68, 35.03], [-5.05, -8.59, 34.43], [-2.23, -6.27, 34.42], [-0.85, -2.65, 44.32], [-3.68, -4.97, 44.28], [-5.85, -6.16, 43.56], [-3.28, -2.59, 43.56], [-5.95, -2.35, 43.36], [-3.11, 0.0, 43.33], [-3.06, -3.2, 41.23], [-5.9, -5.53, 41.23], [-1.81, -5.39, 40.86], [-5.62, -2.99, 40.87], [-1.85, -1.41, 40.27], [-5.34, -0.54, 40.26], [-5.28, -3.71, 38.44], [-1.8, -4.63, 38.43], [-4.06, -5.85, 37.83], [-1.51, -2.15, 37.82], [-4.07, -1.96, 37.43], [-1.22, 0.4, 37.46], [-1.2, -2.79, 35.34], [-4.07, -5.14, 35.37], [-6.35, -6.59, 35.12], [-3.88, -2.6, 35.08], [-6.33, -2.5, 34.41], [-3.45, -0.19, 34.46], [-5.89, -10.27, 44.32], [-4.95, 1.13, 44.28], [-7.11, -0.06, 43.56], [-8.33, -10.2, 43.56], [-7.21, 3.74, 43.36], [-8.16, -7.62, 43.33], [-8.1, -10.82, 41.23], [-7.16, 0.57, 41.23], [-3.07, 0.71, 40.86], [-6.88, 3.1, 40.87], [-6.9, -9.03, 40.27], [-10.39, -8.16, 40.26], [-6.53, 2.38, 38.45], [-3.05, 1.46, 38.44], [-5.33, 0.24, 37.84], [-6.55, -9.77, 37.83], [-9.11, -9.59, 37.45], [-6.27, -7.21, 37.47], [-6.24, -10.43, 35.37], [-5.32, 0.95, 35.38], [-7.67, -0.5, 35.07], [-8.9, -10.24, 35.1], [-7.54, 3.61, 34.41], [-8.47, -7.84, 34.52]], "largest_force_eV_per_A": 0.03}, "notes_on_the_results": {"warnings": ["The Fermi level has reached r²SCAN's own valence band, whose carriers hold it back, so the barriers are less sure. The edges are read just behind the relaxed atoms.", "The calculated cell of GeSe differs in shape from its measured one by over 5%, so the fit and the strains may not be the real crystal's."]}, "run_times": ["structure search with the learned potential PET-MAD and D3 (212 atoms): 397 s on 16 vCPUs (AMD EPYC).", "r²SCAN+rVV10 potentials and edges of a bulk crystal in our DFT code (8 atoms): 7 s on 16 vCPUs (AMD EPYC).", "HSE06 band edges of a bulk crystal in our DFT code (8 atoms): 10 s on 16 vCPUs (AMD EPYC).", "r²SCAN+rVV10 relaxation of a slab in our DFT code, 3 runs (72 to 212 atoms): 134 to 2,663 s each on 16 vCPUs (Intel Xeon).", "r²SCAN+rVV10 single point of a slab in our DFT code (212 atoms): 259 s on 60 vCPUs (AMD EPYC).", "r²SCAN+rVV10 single point of a slab in our DFT code, 2 runs (72 to 140 atoms): 98 to 352 s each on 16 vCPUs (Intel Xeon)."]}